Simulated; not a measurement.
{"formula": "C5H10F2N2", "space_group": "C2/c", "property": "orbital make-up of the electronic states", "method": {"name": "r²SCAN+rVV10, with Löwdin's projections of the states", "program": "our DFT code", "known_error": "In our tests on 61 crystals, our DFT code and VASP agreed within 0.05 eV on a centre and 1 point on a share nine times in ten, but another choice of orbitals often changes a share by 10 to 60% of itself, and typically moves a centre by 0.1 eV, or by 0.3 for an early metal's d and 0.7 for a metal's p."}, "notes": ["Our DFT code projects the states on free atoms' orbitals, made orthogonal by Löwdin's method, and our own script averages over energy, so counts and shares are approximate.", "A shell's centre is the mean energy of the middle 80% of its filled states, over all its element's atoms, and its marks are the means around their 10% and 90% points. Its count includes its share of the bonds, so a formally empty shell has one too.", "What a shell has below the lowest energy that is counted, as in the 2s bands of N, O and F, is left out, so its count can be short.", "Energies are from the valence-band top, and states are counted down to −12 eV. A shell may have gaps between its marks, so its centre is a mean and needn't be a level. Weight in a distant band can pull a mark far out, and the centre too.", "The shares of the highest filled and the lowest empty state are means over any states that are degenerate with them. Those within 0.3 eV can differ, since a flatter band nearby can outweigh that state.", "The remaining notes are on the crystal's structure and ground state.", "In a crystal of molecules, the gap in r²SCAN+rVV10 was typically 35 to 45% narrower than by G₀W₀ in our tests."], "caution": "Some of these results are doubtful; see the notes after them.", "values": {"filled_shells": {"C 2p": {"electrons_per_atom": 2.7, "centre_eV": -5.5, "lower_mark_eV": -9.0, "upper_mark_eV": -3.5}, "H 1s": {"electrons_per_atom": 0.7, "centre_eV": -5.16, "lower_mark_eV": -9.1, "upper_mark_eV": -2.0}, "N 2p": {"electrons_per_atom": 3.3, "centre_eV": -4.02, "lower_mark_eV": -9.3, "upper_mark_eV": -0.2}, "F 2p": {"electrons_per_atom": 5.3, "centre_eV": -5.48, "lower_mark_eV": -9.3, "upper_mark_eV": -3.7}}, "shares_within_0.3_eV_of_the_valence_band_top_percent": {"N 2p": 68, "H 1s": 18, "C 2p": 7, "F 2p": 2, "the rest": 5}, "shares_within_0.3_eV_of_the_conduction_band_bottom_percent": {"H 1s": 37, "C 2p": 18, "N 2p": 2, "F 2p": 2, "the rest": 41}, "shares_of_the_highest_filled_state_percent": {"N 2p": 70, "H 1s": 17, "C 2p": 7, "F 2p": 1, "the rest": 6}, "shares_of_the_lowest_empty_state_percent": {"H 1s": 42, "C 2p": 19, "N 2p": 1, "F 2p": 1, "the rest": 37}}, "structure": {"cell": {"a": 10.07, "b": 5.993, "c": 10.168, "beta": 96.78}, "sites": [["C", "4e", 0, 0.0632, 0.25], ["C", "8f", 0.0561, 0.3004, 0.8068], ["C", "8f", 0.2009, 0.0119, 0.4047], ["H", "8f", 0.0168, 0.3272, 0.902], ["H", "8f", 0.1338, 0.4232, 0.7959], ["H", "8f", 0.1571, 0.0172, 0.4984], ["H", "8f", 0.2111, 0.4051, 0.0839], ["H", "8f", 0.2322, 0.1796, 0.3801], ["N", "8f", 0.1079, 0.0735, 0.7964], ["F", "8f", 0.0357, 0.2142, 0.1546]], "relaxed_in": "r²SCAN+rVV10", "starting_structure": "a measured one from the Crystallography Open Database"}, "ground_state": {"method": "r²SCAN+rVV10", "program": "our DFT code", "energy_above_hull_meV_per_atom": 262, "magnetic_order": "none"}, "notes_on_the_results": {"notes": ["The rest of the states lies in shells that aren't named, such as most elements' outer s, or in no orbital, as between the atoms. At the conduction-band bottom it is so large that the named shells are a poor description.", "The remaining notes are on the crystal's structure and ground state.", "Its volume ends 7% smaller than in the measured structure from which it began. The calculation leaves out thermal and zero-point expansion."]}, "run_times": {"this_property": ["Our DFT code, r²SCAN+rVV10 single point with density of states (38 atoms, 75 k-points, 726-point k-mesh for the density of states): 35 s on 16 vCPUs (AMD EPYC)."]}}